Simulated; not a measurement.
{"series": "Ions by the loss of O from N(O)X, in the gas", "what_changes": "the ligand X", "about": "These values are gathered from the members' own records, and the series may have further members that aren't given here. A pair of members is compared in the methods that have both. The methods disagree on it if two put it in opposite orders, each by more than any stated margin, and it's otherwise too close to tell if one is within that margin. Signs are counted likewise. A percentage is null where the mean size is within the margin. Agreement between methods doesn't show that they're right.", "quantities": [{"quantity": "the threshold at 0 K of dissociative attachment, with the electron on what is lost, in eV", "methods_and_checks": ["A threshold is the least energy that an electron has to bring for the parts at rest, with no barrier or resonance calculated, and a negative one means that the step gives out energy. Single points in PySCF, in a triple-zeta basis with diffuse functions (quadruple zeta for CCSD(T)), on ωB97X-D3(BJ) structures, with a shared spin–orbit shift and, unless the value is vertical, zero-point energy. A member may never have been made. Each ion has the lowest form that any start reached. Other isomers weren't searched for, and may lie lower. Thresholds of attachment aren't checked against measurements."], "members": [{"member": "e⁻ + HNO → NH + O⁻ (X = H)", "ωB97M-V": 3.62, "PBE0-D3(BJ)": 3.55, "r²SCAN-D4": 3.43, "B2GP-PLYP-D3(BJ)": 3.48, "CCSD(T)": 3.63}, {"member": "e⁻ + FNO → NF + O⁻ (X = F)", "ωB97M-V": 4.31, "PBE0-D3(BJ)": 4.24, "r²SCAN-D4": 4.26, "B2GP-PLYP-D3(BJ)": 4.24, "CCSD(T)": 4.34}, {"member": "e⁻ + ClNO → NCl + O⁻ (X = Cl)", "ωB97M-V": 3.8, "PBE0-D3(BJ)": 3.81, "r²SCAN-D4": 3.86, "B2GP-PLYP-D3(BJ)": 3.82, "CCSD(T)": 3.87}, {"member": "e⁻ + BrNO → NBr + O⁻ (X = Br)", "ωB97M-V": 3.97, "PBE0-D3(BJ)": 4.02, "r²SCAN-D4": 4.07, "B2GP-PLYP-D3(BJ)": 4.01, "CCSD(T)": 4.03}, {"member": "e⁻ + NOI → NI + O⁻ (X = I)", "ωB97M-V": 3.96, "PBE0-D3(BJ)": 4.06, "r²SCAN-D4": 4.09, "B2GP-PLYP-D3(BJ)": 4.04, "CCSD(T)": 4.02}], "agreement": {"margin": 0.05, "all methods": {"on_each_member's_sign": {"agree": 5, "disagree": 0}, "on_each_pair's_order": {"agree": 9, "disagree": 0, "too_close_to_tell": 1}}, "PBE0-D3(BJ) against ωB97M-V": {"on_each_member's_sign": {"agree": 5, "disagree": 0}, "on_each_pair's_order": {"agree": 9, "disagree": 0, "too_close_to_tell": 1}, "mean_difference": 0.004, "mean_absolute_difference_as_percent_of_the_mean_size": 1.5, "mean_absolute_difference_in_changes_between_members_as_percent_of_their_mean_size": 29.7}, "r²SCAN-D4 against ωB97M-V": {"on_each_member's_sign": {"agree": 5, "disagree": 0}, "on_each_pair's_order": {"agree": 9, "disagree": 0, "too_close_to_tell": 1}, "mean_difference": 0.01, "mean_absolute_difference_as_percent_of_the_mean_size": 2.7, "mean_absolute_difference_in_changes_between_members_as_percent_of_their_mean_size": 51.0}, "B2GP-PLYP-D3(BJ) against ωB97M-V": {"on_each_member's_sign": {"agree": 5, "disagree": 0}, "on_each_pair's_order": {"agree": 9, "disagree": 0, "too_close_to_tell": 1}, "mean_difference": -0.014, "mean_absolute_difference_as_percent_of_the_mean_size": 1.8, "mean_absolute_difference_in_changes_between_members_as_percent_of_their_mean_size": 35.5}, "CCSD(T) against ωB97M-V": {"on_each_member's_sign": {"agree": 5, "disagree": 0}, "on_each_pair's_order": {"agree": 9, "disagree": 0, "too_close_to_tell": 1}, "mean_difference": 0.046, "mean_absolute_difference_as_percent_of_the_mean_size": 1.2, "mean_absolute_difference_in_changes_between_members_as_percent_of_their_mean_size": 9.7}}}, {"quantity": "the threshold at 0 K of dissociative ionisation, in eV", "methods_and_checks": ["A threshold is the least energy that an electron has to bring for the parts at rest, with no barrier or resonance calculated, and a negative one means that the step gives out energy. Single points in PySCF, in a triple-zeta basis with diffuse functions (quadruple zeta for CCSD(T)), on ωB97X-D3(BJ) structures, with a shared spin–orbit shift and, unless the value is vertical, zero-point energy. A member may never have been made. Each ion has the lowest form that any start reached. Other isomers weren't searched for, and may lie lower. The check that follows covers only the members that are marked as within it. On 16 measured thresholds of dissociative ionisation (of halomethanes, three hydrides and three carbonyls), ωB97M-V is off by a mean of 0.25 eV (2.1%), which passes the limit of 3% that was set beforehand, as do its trends."], "members": [{"member": "e⁻ + HNO → NH⁺ + O + 2 e⁻ (X = H)", "note": "The methods disagree on the spin of NH⁺: the quartet is lower in PBE0-D3(BJ) and r²SCAN-D4, by up to 0.21 eV. The relaxed NH⁺ is taken as the doublet in every method. In the reference determinant of CCSD(T), NH⁺ is a mixture of spins (⟨S²⟩ is 1.07, against 0.75 for a pure doublet), which makes CCSD(T) less sure.", "ωB97M-V": 18.54, "PBE0-D3(BJ)": 18.62, "r²SCAN-D4": 18.55, "B2GP-PLYP-D3(BJ)": 18.38, "CCSD(T)": 18.51}, {"member": "e⁻ + FNO → NF⁺ + O + 2 e⁻ (X = F)", "ωB97M-V": 17.97, "PBE0-D3(BJ)": 17.99, "r²SCAN-D4": 18.2, "B2GP-PLYP-D3(BJ)": 17.91, "CCSD(T)": 17.93}, {"member": "e⁻ + ClNO → NCl⁺ + O + 2 e⁻ (X = Cl)", "ωB97M-V": 16.08, "PBE0-D3(BJ)": 16.18, "r²SCAN-D4": 16.38, "B2GP-PLYP-D3(BJ)": 16.04, "CCSD(T)": 16.03}, {"member": "e⁻ + BrNO → NBr⁺ + O + 2 e⁻ (X = Br)", "note": "In the reference determinant of B2GP-PLYP-D3(BJ), NBr⁺ is a mixture of spins (⟨S²⟩ is 1.01, against 0.75 for a pure doublet), which makes B2GP-PLYP-D3(BJ) less sure.", "ωB97M-V": 15.91, "PBE0-D3(BJ)": 16.0, "r²SCAN-D4": 16.18, "B2GP-PLYP-D3(BJ)": 16.0, "CCSD(T)": 15.77}, {"member": "e⁻ + NOI → NI⁺ + O + 2 e⁻ (X = I)", "note": "In ωB97M-V, NI⁺ is a mixture of spins (⟨S²⟩ is 0.95, against 0.75 for a pure doublet), and no energy is corrected for that.", "ωB97M-V": 15.26, "PBE0-D3(BJ)": 15.33, "r²SCAN-D4": 15.47, "B2GP-PLYP-D3(BJ)": 15.39, "CCSD(T)": 15.04}], "agreement": {"margin": 0.05, "all methods": {"on_each_member's_sign": {"agree": 5, "disagree": 0}, "on_each_pair's_order": {"agree": 9, "disagree": 0, "too_close_to_tell": 1}}, "PBE0-D3(BJ) against ωB97M-V": {"on_each_member's_sign": {"agree": 5, "disagree": 0}, "on_each_pair's_order": {"agree": 10, "disagree": 0}, "mean_difference": 0.072, "mean_absolute_difference_as_percent_of_the_mean_size": 0.4, "mean_absolute_difference_in_changes_between_members_as_percent_of_their_mean_size": 2.1}, "r²SCAN-D4 against ωB97M-V": {"on_each_member's_sign": {"agree": 5, "disagree": 0}, "on_each_pair's_order": {"agree": 10, "disagree": 0}, "mean_difference": 0.204, "mean_absolute_difference_as_percent_of_the_mean_size": 1.2, "mean_absolute_difference_in_changes_between_members_as_percent_of_their_mean_size": 7.4}, "B2GP-PLYP-D3(BJ) against ωB97M-V": {"on_each_member's_sign": {"agree": 5, "disagree": 0}, "on_each_pair's_order": {"agree": 9, "disagree": 0, "too_close_to_tell": 1}, "mean_difference": -0.008, "mean_absolute_difference_as_percent_of_the_mean_size": 0.6, "mean_absolute_difference_in_changes_between_members_as_percent_of_their_mean_size": 8.5}, "CCSD(T) against ωB97M-V": {"on_each_member's_sign": {"agree": 5, "disagree": 0}, "on_each_pair's_order": {"agree": 10, "disagree": 0}, "mean_difference": -0.096, "mean_absolute_difference_as_percent_of_the_mean_size": 0.6, "mean_absolute_difference_in_changes_between_members_as_percent_of_their_mean_size": 5.6}}}, {"quantity": "the threshold at 0 K of dissociative attachment, with the electron on what remains, in eV", "methods_and_checks": ["A threshold is the least energy that an electron has to bring for the parts at rest, with no barrier or resonance calculated, and a negative one means that the step gives out energy. Single points in PySCF, in a triple-zeta basis with diffuse functions (quadruple zeta for CCSD(T)), on ωB97X-D3(BJ) structures, with a shared spin–orbit shift and, unless the value is vertical, zero-point energy. A member may never have been made. Each ion has the lowest form that any start reached. Other isomers weren't searched for, and may lie lower. Thresholds of attachment aren't checked against measurements."], "members": [{"member": "e⁻ + HNO → NH⁻ + O (X = H)", "ωB97M-V": 4.78, "PBE0-D3(BJ)": 4.69, "r²SCAN-D4": 4.62, "B2GP-PLYP-D3(BJ)": 4.62, "CCSD(T)": 4.72}, {"member": "e⁻ + FNO → NF⁻ + O (X = F)", "ωB97M-V": 5.53, "PBE0-D3(BJ)": 5.52, "r²SCAN-D4": 5.65, "B2GP-PLYP-D3(BJ)": 5.46, "CCSD(T)": 5.53}, {"member": "e⁻ + ClNO → NCl⁻ + O (X = Cl)", "note": "In ωB97M-V the form found of NCl⁻ lies 0.07 eV above N and Cl⁻, so it's at best metastable, and a loose complex of those would be lower.", "ωB97M-V": 4.59, "PBE0-D3(BJ)": 4.61, "r²SCAN-D4": 4.8, "B2GP-PLYP-D3(BJ)": 4.57, "CCSD(T)": 4.6}, {"member": "e⁻ + BrNO → NBr⁻ (as loosely held pieces) + O (X = Br)", "note": "NBr⁻ has 1 stretched or broken N–Br bond (2.95 Å). Without the long bond, its pieces are N (Hirshfeld charge -0.15) and Br (Hirshfeld charge -0.85). So this value isn't comparable with an intact ion's. CCSD(T) is unsure, since its triples move it by 0.62 eV for this value.", "ωB97M-V": 4.19, "PBE0-D3(BJ)": 4.3, "r²SCAN-D4": 4.41, "B2GP-PLYP-D3(BJ)": 4.11, "CCSD(T)": 4.11}, {"member": "e⁻ + NOI → NI⁻ (as loosely held pieces) + O (X = I)", "note": "NI⁻ has 1 stretched or broken N–I bond (3.10 Å). Without the long bond, its pieces are N (Hirshfeld charge -0.16) and I (Hirshfeld charge -0.84). So this value isn't comparable with an intact ion's. CCSD(T) is unsure, since its triples move it by 0.64 eV for this value.", "ωB97M-V": 3.94, "PBE0-D3(BJ)": 4.09, "r²SCAN-D4": 4.22, "B2GP-PLYP-D3(BJ)": 3.93, "CCSD(T)": 3.95}], "agreement": {"margin": 0.05, "all methods": {"on_each_member's_sign": {"agree": 5, "disagree": 0}, "on_each_pair's_order": {"agree": 9, "disagree": 1}}, "PBE0-D3(BJ) against ωB97M-V": {"on_each_member's_sign": {"agree": 5, "disagree": 0}, "on_each_pair's_order": {"agree": 10, "disagree": 0}, "mean_difference": 0.036, "mean_absolute_difference_as_percent_of_the_mean_size": 1.7, "mean_absolute_difference_in_changes_between_members_as_percent_of_their_mean_size": 15.9}, "r²SCAN-D4 against ωB97M-V": {"on_each_member's_sign": {"agree": 5, "disagree": 0}, "on_each_pair's_order": {"agree": 9, "disagree": 1}, "mean_difference": 0.134, "mean_absolute_difference_as_percent_of_the_mean_size": 4.3, "mean_absolute_difference_in_changes_between_members_as_percent_of_their_mean_size": 26.0}, "B2GP-PLYP-D3(BJ) against ωB97M-V": {"on_each_member's_sign": {"agree": 5, "disagree": 0}, "on_each_pair's_order": {"agree": 9, "disagree": 0, "too_close_to_tell": 1}, "mean_difference": -0.068, "mean_absolute_difference_as_percent_of_the_mean_size": 1.5, "mean_absolute_difference_in_changes_between_members_as_percent_of_their_mean_size": 9.5}, "CCSD(T) against ωB97M-V": {"on_each_member's_sign": {"agree": 5, "disagree": 0}, "on_each_pair's_order": {"agree": 10, "disagree": 0}, "mean_difference": -0.024, "mean_absolute_difference_as_percent_of_the_mean_size": 0.7, "mean_absolute_difference_in_changes_between_members_as_percent_of_their_mean_size": 6.6}}}]}